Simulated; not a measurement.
{"formula": "AuGeTe3", "space_group": "C2/m", "property": "orbital make-up of the electronic states", "method": {"name": "r²SCAN+rVV10, with Löwdin's projections of the states", "program": "our DFT code", "known_error": "In our tests on 61 crystals, our DFT code and VASP agreed within 0.05 eV on a centre and 1 point on a share nine times in ten, but another choice of orbitals often changes a share by 10 to 60% of itself, and typically moves a centre by 0.1 eV, or by 0.3 for an early metal's d and 0.7 for a metal's p."}, "notes": ["Our DFT code projects the states on free atoms' orbitals, made orthogonal by Löwdin's method, and our own script averages over energy, so counts and shares are approximate.", "A shell's centre is the mean energy of the middle 80% of its filled states, over all its element's atoms, and its marks are the means around their 10% and 90% points. Its count includes its share of the bonds, so a formally empty shell has one too.", "Energies are from the Fermi level, and states are counted down to −12 eV, or −17 for Ge 4s, Ge 4p, Te 5s and Te 5p. A shell may have gaps between its marks, so its centre is a mean and needn't be a level. Weight in a distant band can pull a mark far out, and the centre too.", "Densities of states are of both spins, and are converged to about 5%, except beside narrow peaks and in dips. Those at the Fermi level are averaged over about 0.1 eV, so beside a steep edge they take in its tail.", "The rest of the states lies in shells that aren't named, such as most elements' outer s, or in no orbital, as between the atoms. Most metals' empty p shells aren't projected on, so their neighbours' counts and shares take in part of that weight.", "These states are calculated without spin–orbit coupling, which would split Au 5d and Te 5p."], "values": {"filled_shells": {"Au 5d": {"electrons_per_atom": 9.6, "centre_eV": -4.77, "lower_mark_eV": -6.0, "upper_mark_eV": -3.2}, "Ge 4s": {"electrons_per_atom": 1.5, "centre_eV": -9.39, "lower_mark_eV": -13.1, "upper_mark_eV": -4.5}, "Ge 4p": {"electrons_per_atom": 2.5, "centre_eV": null, "lower_mark_eV": null, "upper_mark_eV": -1.9}, "Te 5s": {"electrons_per_atom": 1.9, "centre_eV": -11.59, "lower_mark_eV": -13.0, "upper_mark_eV": -6.0}, "Te 5p": {"electrons_per_atom": 4.2, "centre_eV": -3.16, "lower_mark_eV": -6.5, "upper_mark_eV": -0.9}}, "states_at_the_fermi_level_per_eV_per_atom": 0.28, "mean_states_per_eV_per_atom_in_ranges_from_the_fermi_level": {"−1.5 to 0 eV": 0.45, "−0.3 to 0 eV": 0.25, "0 to 0.3 eV": 0.32, "0 to 1.5 eV": 0.4}, "shares_at_the_fermi_level_percent": {"Te 5p": 71, "Au 5d": 11, "Ge 4p": 5, "Ge 4s": 5, "Te 5s": 4, "the rest": 4}, "states_at_the_fermi_level_per_eV_per_atom_of_its_element": {"Au 5d": 0.16, "Ge 4s": 0.073, "Ge 4p": 0.076, "Te 5s": 0.018, "Te 5p": 0.33}}, "structure": {"cell": {"a": 14.225, "b": 4.039, "c": 10.725, "beta": 95.62}, "sites": [["Au", "4i", 0.1348, 0, 0.3848], ["Ge", "4i", 0.4333, 0, 0.2191], ["Te", "4i", 0.1349, 0, 0.9195], ["Te", "4i", 0.3624, 0, 0.4433], ["Te", "4i", 0.3813, 0, 0.7826]], "relaxed_in": "r²SCAN+rVV10", "starting_structure": "a calculated one from the Alexandria database"}, "ground_state": {"method": "r²SCAN+rVV10", "program": "our DFT code", "energy_above_hull_meV_per_atom": 67, "magnetic_order": "none"}, "notes_on_the_results": {"notes": ["Part of Ge 4p lies far down, among the s bands, which pull its lower mark down to −11.8 eV, and can pull its centre too, which comes out at −4.84 eV, so neither is given as a value.", "Within 1.5 eV of the Fermi level the density of states, per eV and atom and averaged over about 0.1 eV, is highest (0.72) at +1.05 eV. It stays above half of that from +0.48 to +1.28 eV. Within 1.5 eV of the Fermi level it is lowest (0.11) at the upper end of that range."]}, "run_times": {"this_property": ["Our DFT code, r²SCAN+rVV10 single point with density of states (10 atoms, 324 k-points, 1,734-point k-mesh for the density of states): 47 s on 16 vCPUs (AMD EPYC)."]}}